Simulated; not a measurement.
{"formula": "RhPdZnIn", "space_group": "F-43m", "property": "Bader charges", "method": {"name": "r²SCAN, with Bader's analysis of the density", "program": "our DFT code", "known_error": "In our tests on over 100 crystals, our DFT code's and VASP's mean charges of an element differed by 0.01 e in the median, and by about 0.3 e at most, in perchlorates, where our DFT code's match a calculation with all the electrons."}, "notes": ["A Bader charge is not an oxidation state: in a salt it's usually smaller, and in an alloy it also counts how the atoms share the space.", "Our own script averages the atoms' charges, and gives any maximum of the density on a bond between two like atoms of a non-metal or metalloid to those atoms.", "Electrons between the atoms, as in an electride, count as an atom's unless the density has a maximum there."], "values": {"mean_charges_e": {"Rh": -0.64, "Pd": -0.53, "Zn": 0.45, "In": 0.71}, "mean_basin_volumes_Å3": {"Rh": 17.8, "Pd": 17.1, "Zn": 11.7, "In": 14.5}}, "structure": {"cell": {"a": 6.255}, "sites": [["Rh", "4a", 0, 0, 0], ["Pd", "4b", 0.5, 0.5, 0.5], ["Zn", "4c", 0.25, 0.25, 0.25], ["In", "4d", 0.75, 0.75, 0.75]], "relaxed_in": "r²SCAN", "starting_structure": "a calculated one from the Alexandria database"}, "ground_state": {"method": "r²SCAN", "program": "our DFT code", "energy_above_hull_meV_per_atom": 36, "magnetic_order": "none"}, "run_times": {"this_property": ["Our DFT code, r²SCAN single point with Bader charges (4 atoms, 15×15×15 k-mesh): 21 s on 4 vCPUs (Intel Xeon)."]}}